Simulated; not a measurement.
{"subject": "Diffusion of Zn in place of Si, with one Si vacancy, along the Σ11 (113)[1-10] symmetric tilt boundary of NiSi2 (fluorite)", "series": ["Vacancies, alone or with a guest, diffusing along the Σ11 (113)[1-10] symmetric tilt boundary of NiSi2 (fluorite), in which the moving element changes", "Diffusion of Zn in place of Si, with one Si vacancy, along grain boundaries of NiSi2 (fluorite), in which the boundary changes"], "method": "Plane-wave PAW r²SCAN, at a cutoff of 480 eV, with no spin–orbit coupling, zero-point energy, tunnelling or entropy. The periodic cell has 126 sites and one defect, 8.5 Å from its images. Its size is fixed, as are the atoms at its second boundary, 11.7 Å away. The perfect crystal's cell has 96 sites, and meshes that are about as dense. A learned potential proposed the defect's forms and the hops between them, some of several atoms at once, within about 4.5 Å of the boundary. An optimiser of ours then relaxed on r²SCAN's forces the forms that might be lowest, and the forms and saddles of the lowest routes, aiming at 0.03 eV/Å, on 5 k-points and with a Gaussian smearing of 0.25 eV. Those runs had no spin. It passed by those of the host's hops that the potential, corrected by the case's DFT results, put about 0.3 eV or more under their route's top. For some lesser hop it found only a path that stays under the route's top, and no saddle. Hops in which atoms pass from site to site in a ring round the cell, or that take an antisite about half its width from the rest of the defect, were left out. Each relaxed hop was traced from end to end, in steps that move no atom by more than about 1 Å, so a short one may have no points but its ends and its top. No frequencies were calculated. Each energy is a single point on 35 k-points, with a search for lower electronic states, extrapolated from a smearing of 0.15 eV. There the program solves a few k-points and interpolates to the rest, and the search's trials take a coarser mesh. The other methods are such single points on r²SCAN's deciding structures, on 35 k-points, scaled to their own volume of NiSi2: PBEsol (360 eV, lengths × 1.0007) and RPBE (360 eV, lengths × 1.0174). Lengths, charges and moments are r²SCAN's. A route is a chain of hops that carries Zn on without end, at least partly along the named direction, and its migration barrier is its highest point over that defect's lowest form. A guest and its vacancy or extra atom travel together, within about half the cell's width, so routes on which they part are left out. Of the host's atoms only Si was sent from site to site, so forms and routes with antisites weren't sought, though any that turned up count. They could raise or lower the barrier. Each migration barrier counts from the lowest state in its own cell, so where the boundary binds the mover it can have a higher one than the crystal and still carry more.", "known_errors": "In random cases without a gap, a second search, twice as hard and on another potential, changed the easiest direction's value by 0.03 eV on average (2% of the mean value), and by over 0.1 eV in 4 of 32, and the other direction's by 0.02 eV on average (1% of the mean value), and by over 0.1 eV in 3 of 32. In tests, mostly of metals' grain boundaries, a new search in a cell of about twice the area changed the easiest direction's value by 0.15 eV on average (8% of the mean value), and by over 0.1 eV in 7 of 12, and the other direction's by 0.13 eV on average (6% of the mean value), and by over 0.1 eV in 3 of 11. One ordered boundary or interface at 0 K isn't a real one, which is more disordered and has many routes. ", "lab_check": "Too few measurements could be compared to pass or fail our migration barriers in conducting compounds. The mean error of r²SCAN was 1.56 eV for 3 loosely measured activation energies of guests in films of TiN (205% of their size, with all of ours too high). Such measurements disagree widely, and a film may have open gaps between its grains.", "clean_boundary": {"method": "r²SCAN", "crystal": "fluorite", "sigma": 11, "disorientation_deg": 50.48, "energy_J_m2": 0.734, "excess_volume_A": 0.31, "work_of_separation_J_m2": 2.15, "roomiest_hole_radius_A": 2.31, "roomiest_hole_radius_in_the_bulk_A": 2.33, "repeat_in_coincidence_cells": 1, "found_by": "A search of 2,707 trials on interatomic potentials, ranked by the learned PET-MAD, varied the grains' slide, the boundary's number of atoms and its repeat, at the crystal's composition. r²SCAN relaxed the lowest candidates, and this is the lowest of those that ended soundly, or the simplest that ties with it.", "parted_faces": "That work of separation is to the faces that its cut leaves. "}, "in_the_perfect_crystal": [{"defect": "Zn in place of Si, with one Si vacancy", "searched": {"PET-MAD": {"starts": 105, "forms": 8, "paths": 11}, "r²SCAN": {"forms": 5, "paths": 2}}, "forms": [{"form": "A", "Zn": {"neighbours_A": {"Ni": [2.43, 2.43, 2.43, 2.44], "Si": [2.65, 2.66, 2.66, 2.67, 2.67, 2.67]}, "next_atom_beyond_those_A": 3.8, "Voronoi_volume_A3": 14.4, "from_the_nearest_Si_site_A": 0.01, "Bader_charge_e": 0.4}, "emptiest_Si_site_before_it_was_emptied": {"neighbours_A": {"Ni": [2.33, 2.33, 2.33, 2.33], "Si": [2.69, 2.69, 2.69, 2.69, 2.69, 2.69]}, "next_atom_beyond_those_A": 3.81, "Voronoi_volume_A3": 14.0}, "nearest_atom_to_that_site_now_A": 2.42, "Zn_to_that_A": 4.65, "over_the_lowest_form_eV": {"r²SCAN": 0.0}}, {"form": "B", "Zn": {"neighbours_A": {"Ni": [2.43, 2.43, 2.43, 2.43], "Si": [2.66, 2.66, 2.66, 2.66, 2.67, 2.67]}, "next_atom_beyond_those_A": 3.81, "Voronoi_volume_A3": 14.4, "from_the_nearest_Si_site_A": 0.0, "Bader_charge_e": 0.4}, "emptiest_Si_site_before_it_was_emptied": {"neighbours_A": {"Ni": [2.33, 2.33, 2.33, 2.33], "Si": [2.69, 2.69, 2.69, 2.69, 2.69, 2.69]}, "next_atom_beyond_those_A": 3.81, "Voronoi_volume_A3": 14.0}, "nearest_atom_to_that_site_now_A": 2.43, "Zn_to_that_A": 6.02, "over_the_lowest_form_eV": {"r²SCAN": 0.03}}, {"form": "C", "Zn": {"neighbours_A": {"Ni": [2.4, 2.43, 2.44, 2.45], "Si": [2.65, 2.66, 2.66, 2.67, 2.67, 2.68]}, "next_atom_beyond_those_A": 3.8, "Voronoi_volume_A3": 14.4, "from_the_nearest_Si_site_A": 0.01, "Bader_charge_e": 0.4}, "emptiest_Si_site_before_it_was_emptied": {"neighbours_A": {"Ni": [2.33, 2.33, 2.33, 2.33], "Si": [2.69, 2.69, 2.69, 2.69, 2.69, 2.69]}, "next_atom_beyond_those_A": 3.81, "Voronoi_volume_A3": 14.0}, "nearest_atom_to_that_site_now_A": 2.39, "Zn_to_that_A": 3.8, "over_the_lowest_form_eV": {"r²SCAN": 0.15}}, {"form": "D", "Zn": {"neighbours_A": {"Ni": [2.42, 2.43, 2.49, 2.49], "Si": [2.65, 2.65, 2.65, 2.65, 2.78]}, "next_atom_beyond_those_A": 3.67, "Voronoi_volume_A3": 16.1, "from_the_nearest_Si_site_A": 0.1, "Bader_charge_e": 0.4}, "emptiest_Si_site_before_it_was_emptied": {"neighbours_A": {"Ni": [2.33, 2.33, 2.33, 2.33], "Si": [2.69, 2.69, 2.69, 2.69, 2.69, 2.69]}, "next_atom_beyond_those_A": 3.81, "Voronoi_volume_A3": 14.0}, "nearest_atom_to_that_site_now_A": 2.43, "Zn_to_that_A": 2.59, "over_the_lowest_form_eV": {"r²SCAN": 0.37}}], "main_hops": [{"hop": 1, "between_forms": ["D", "D"], "atoms_that_move_A": [["Zn", 2.49]], "Zn_at_the_top": {"neighbours_A": {"Ni": [2.22, 2.22]}, "next_atom_beyond_those_A": 2.95, "Voronoi_volume_A3": 18.0, "Bader_charge_e": 0.49}, "top_over_its_two_ends_eV": {"r²SCAN": [0.7, 0.7]}, "top_over_the_lowest_form_eV": {"r²SCAN": 1.07}}, {"hop": 2, "between_forms": ["C", "D"], "atoms_that_move_A": [["Si", 2.52]], "Si_at_the_top": {"neighbours_A": {"Ni": [2.12, 2.15]}, "next_atom_beyond_those_A": 2.72, "Voronoi_volume_A3": 17.5, "Bader_charge_e": 0.63}, "top_over_its_two_ends_eV": {"r²SCAN": [1.32, 1.09]}, "top_over_the_lowest_form_eV": {"r²SCAN": 1.46}}], "lowest_route_in_any_direction": {"hops_in_a_repeat": 10, "repeat_A": 5.38, "highest_hop": 2, "migration_barrier_eV": {"r²SCAN": 1.46, "PBEsol": 1.34, "RPBE": 1.26}}}], "at_the_boundary": [{"defect": "Zn in place of Si, with one Si vacancy", "searched": {"PET-MAD": {"starts": 527, "forms": 184, "paths": 701}, "r²SCAN": {"forms": 27, "paths": 18, "further_tops_looked_at": 23}}, "forms": [{"form": "A", "Zn": {"height_A": 0.0, "neighbours_A": {"Ni": [2.52, 2.69, 2.69, 2.69, 2.7], "Si": [2.65, 2.89, 2.9, 2.9, 2.91, 2.91, 3.27, 3.28]}, "next_atom_beyond_those_A": 3.93, "Voronoi_volume_A3": 17.5, "from_the_nearest_Si_site_A": 0.6, "Bader_charge_e": 0.5}, "emptiest_Si_site_before_it_was_emptied": {"height_A": 0.0, "neighbours_A": {"Ni": [2.37, 2.37, 2.4], "Si": [2.4, 2.45, 2.66, 2.66]}, "next_atom_beyond_those_A": 3.23, "Voronoi_volume_A3": 14.8}, "nearest_atom_to_that_site_now_A": 1.61, "Zn_to_that_A": 4.41, "host_atoms_well_off_their_sites": 3, "over_the_lowest_form_eV": {"r²SCAN": 0.0}}, {"form": "B", "Zn": {"height_A": 2.1, "neighbours_A": {"Ni": [2.42, 2.44, 2.45, 2.46], "Si": [2.53, 2.61, 2.66, 2.68, 2.69, 2.76]}, "next_atom_beyond_those_A": 3.74, "Voronoi_volume_A3": 14.4, "from_the_nearest_Si_site_A": 0.06, "Bader_charge_e": 0.37}, "emptiest_Si_site_before_it_was_emptied": {"height_A": 0.0, "neighbours_A": {"Ni": [2.37, 2.37, 2.4], "Si": [2.4, 2.45, 2.66, 2.66]}, "next_atom_beyond_those_A": 3.23, "Voronoi_volume_A3": 14.8}, "nearest_atom_to_that_site_now_A": 1.68, "Zn_to_that_A": 4.15, "host_atoms_well_off_their_sites": 1, "over_the_lowest_form_eV": {"r²SCAN": 0.57}}, {"form": "C", "Zn": {"height_A": 0.0, "neighbours_A": {"Ni": [2.31, 2.32, 2.51], "Si": [2.4, 2.42, 2.63, 2.7]}, "next_atom_beyond_those_A": 3.55, "Voronoi_volume_A3": 16.5, "from_the_nearest_Si_site_A": 0.61, "Bader_charge_e": 0.21}, "emptiest_Si_site_before_it_was_emptied": {"height_A": 0.0, "neighbours_A": {"Ni": [2.29, 2.29, 2.5], "Si": [2.4, 2.45, 2.54, 2.54]}, "next_atom_beyond_those_A": 3.35, "Voronoi_volume_A3": 15.3}, "nearest_atom_to_that_site_now_A": 1.95, "Zn_to_that_A": 3.22, "over_the_lowest_form_eV": {"r²SCAN": 1.12}}, {"form": "D", "Zn": {"height_A": 0.0, "neighbours_A": {"Ni": [2.38, 2.38, 2.48], "Si": [2.46, 2.47, 2.48, 2.54]}, "next_atom_beyond_those_A": 3.25, "Voronoi_volume_A3": 15.6, "from_the_nearest_Si_site_A": 0.08, "Bader_charge_e": 0.27}, "emptiest_Si_site_before_it_was_emptied": {"height_A": 0.0, "neighbours_A": {"Ni": [2.29, 2.29, 2.5], "Si": [2.4, 2.45, 2.54, 2.54]}, "next_atom_beyond_those_A": 3.35, "Voronoi_volume_A3": 15.3}, "nearest_atom_to_that_site_now_A": 2.08, "Zn_to_that_A": 3.77, "over_the_lowest_form_eV": {"r²SCAN": 1.19}}, {"form": "E", "Zn": {"height_A": 0.79, "neighbours_A": {"Ni": [2.35, 2.42, 2.42], "Si": [2.48, 2.51, 2.52, 2.54, 2.61]}, "next_atom_beyond_those_A": 3.1, "Voronoi_volume_A3": 14.4, "from_the_nearest_Si_site_A": 1.0, "Bader_charge_e": 0.38}, "emptiest_Si_site_before_it_was_emptied": {"height_A": 2.09, "neighbours_A": {"Ni": [2.33, 2.34, 2.36, 2.38], "Si": [2.54, 2.6, 2.71, 2.74, 2.76, 2.85]}, "next_atom_beyond_those_A": 3.77, "Voronoi_volume_A3": 14.1}, "nearest_atom_to_that_site_now_A": 2.38, "Zn_to_that_A": 3.38, "host_atoms_well_off_their_sites": 1, "over_the_lowest_form_eV": {"r²SCAN": 1.75}}], "main_hops": [{"hop": 1, "between_forms": ["C", "D"], "atoms_that_move_A": [["Zn", 3.18]], "Zn_at_the_top": {"height_A": 0.18, "neighbours_A": {"Si": [2.4, 2.56, 2.82, 2.83, 2.96, 2.99, 3.08], "Ni": [2.57, 2.58, 2.84]}, "next_atom_beyond_those_A": 3.1, "Voronoi_volume_A3": 16.1, "Bader_charge_e": 0.48}, "top_over_its_two_ends_eV": {"r²SCAN": [0.76, 0.69]}, "top_over_the_lowest_form_eV": {"r²SCAN": 1.89}}, {"hop": 2, "between_forms": ["B", "E"], "atoms_that_move_A": [["Zn", 3.42]], "Zn_at_the_top": {"height_A": 2.04, "neighbours_A": {"Si": [2.31, 2.31, 2.59, 2.67, 2.78, 2.86], "Ni": [2.45, 2.67, 2.72, 2.76, 2.83]}, "next_atom_beyond_those_A": 3.37, "Voronoi_volume_A3": 14.5, "Bader_charge_e": 0.38}, "top_over_its_two_ends_eV": {"r²SCAN": [2.02, 0.84]}, "top_over_the_lowest_form_eV": {"r²SCAN": 2.59}}], "lowest_route_along_[1-10]": {"hops_in_a_repeat": 15, "repeat_A": {"[1-10]": 3.81, "[33-2]": 0.0}, "highest_hop": 1, "migration_barrier_eV": {"r²SCAN": 1.89, "PBEsol": 1.57, "RPBE": 1.57}}, "lowest_route_along_[33-2]": {"hops_in_a_repeat": 13, "repeat_A": {"[1-10]": 1.9, "[33-2]": 6.32}, "highest_hop": 2, "migration_barrier_eV": {"r²SCAN": 2.59, "PBEsol": 2.39, "RPBE": 2.24}}}], "result": {"in the perfect crystal": {"migration_barrier_eV": {"r²SCAN": 1.46, "PBEsol": 1.34, "RPBE": 1.26}}, "along [1-10]": {"migration_barrier_eV": {"r²SCAN": 1.89, "PBEsol": 1.57, "RPBE": 1.57}}, "along [33-2]": {"migration_barrier_eV": {"r²SCAN": 2.59, "PBEsol": 2.39, "RPBE": 2.24}}, "segregation_energy_eV_negative_if_bound": {"r²SCAN": -0.26, "PBEsol": -0.43, "RPBE": -0.64}, "easiest_top_over_the_lowest_state_in_the_perfect_crystal_eV": {"r²SCAN": 1.63, "PBEsol": 1.14, "RPBE": 0.92}, "easiest_direction_less_the_perfect_crystal_eV": {"r²SCAN": 0.42, "PBEsol": 0.23, "RPBE": 0.31}, "agreement": "The methods agree on the sign. In r²SCAN, PBEsol and RPBE the migration barrier is higher along the boundary. They span 0.19 eV, or 45% of the largest.", "with_the_segregation_energy_counted": {"about": "That difference plus the segregation energy is the change in the activation energy of the flux that this defect carries, while it's dilute and in equilibrium with the perfect crystal. A strongly bound one soon fills its sites, and then gains less. Another defect may carry more.", "easiest_direction_less_the_perfect_crystal_eV": {"r²SCAN": 0.16, "PBEsol": -0.2, "RPBE": -0.34}, "agreement": "The methods disagree on the sign. In PBEsol and RPBE that flux has a lower activation energy along the boundary. In r²SCAN that flux has a higher activation energy along the boundary. They span 0.50 eV, or 147% of the largest."}, "log10_rates": {"about": "The common logarithm of (kT/h) exp(−E/kT), per second, with that migration barrier as E. The prefactor is assumed, and entropies and correlation are left out, so it may be off by a few powers of ten. It's for a defect that is already there.", "at_100_C": {"easiest direction": {"r²SCAN": -12.6, "PBEsol": -8.3, "RPBE": -8.3, "spread": 4.3}, "perfect crystal": {"r²SCAN": -6.8, "PBEsol": -5.2, "RPBE": -4.1, "spread": 2.7}}, "at_400_C": {"easiest direction": {"r²SCAN": -1.0, "PBEsol": 1.4, "RPBE": 1.4, "spread": 2.4}, "perfect crystal": {"r²SCAN": 2.2, "PBEsol": 3.1, "RPBE": 3.7, "spread": 1.5}}}}, "structures": {"of": "Zn in place of Si, with one Si vacancy, at the boundary, relaxed in r²SCAN", "cell_A": [[5.7128, -6.3158, 0.0], [5.7128, 6.3158, 0.0], [0.0, 0.0, 23.3645]], "boundary_at_z_A": 11.68, "symbols": "Ni Ni Ni Ni Ni Ni Ni Ni Ni Si Si Si Si Si Si Si Si Si Si Si Si Ni Ni Ni Ni Ni Ni Ni Ni Ni Ni Ni Ni Ni Ni Ni Ni Ni Ni Ni Ni Ni Ni Ni Ni Ni Ni Ni Ni Ni Ni Ni Ni Ni Si Si Si Si Si Si Si Si Si Si Si Si Si Si Si Si Si Si Si Si Si Si Si Si Si Si Si Si Si Si Si Si Si Si Si Si Si Si Si Si Si Si Si Si Si Si Si Si Si Si Si Si Si Si Si Si Si Si Si Si Si Si Si Si Si Si Si Si Si Si Zn", "lowest_form_A": [[1.74, 0.5, 0.0], [1.96, 3.96, 1.94], [1.96, 3.96, 21.42], [5.55, 0.5, 0.0], [5.77, 3.96, 1.94], [5.77, 3.96, 21.42], [9.36, 0.5, 0.0], [9.58, 3.96, 1.94], [9.58, 3.96, 21.42], [1.29, 2.95, 0.0], [3.23, 4.45, 0.0], [5.58, 6.23, 1.33], [5.58, 6.23, 22.03], [5.1, 2.95, 0.0], [7.04, 4.45, 0.0], [9.38, 6.23, 1.33], [9.38, 6.23, 22.03], [8.91, 2.95, 0.0], [10.85, 4.45, 0.0], [13.19, 6.23, 1.33], [13.19, 6.23, 22.03], [3.79, 1.08, 3.35], [3.81, 4.6, 5.15], [1.9, 1.71, 6.53], [1.9, 5.26, 8.33], [3.71, 2.37, 9.77], [3.79, 5.89, 11.68], [3.71, 2.37, 13.6], [1.9, 5.26, 15.04], [1.9, 1.71, 16.84], [3.81, 4.6, 18.22], [3.79, 1.08, 20.01], [7.6, 1.09, 3.37], [7.61, 4.59, 5.15], [5.69, 1.72, 6.57], [5.7, 5.19, 8.35], [7.62, 2.34, 9.8], [7.53, 5.7, 11.68], [7.62, 2.34, 13.57], [5.69, 5.19, 15.02], [5.69, 1.72, 16.79], [7.61, 4.59, 18.22], [7.59, 1.09, 20.0], [11.4, 1.08, 3.35], [11.42, 4.6, 5.15], [9.52, 1.72, 6.57], [9.51, 5.21, 8.35], [11.55, 2.34, 9.69], [11.34, 5.62, 11.68], [11.55, 2.34, 13.68], [9.51, 5.21, 15.02], [9.51, 1.72, 16.8], [11.42, 4.6, 18.21], [11.4, 1.08, 20.01], [1.86, 1.62, 2.1], [3.84, 3.44, 3.07], [1.9, 5.13, 3.87], [1.89, 0.53, 4.57], [3.8, 2.28, 5.36], [1.91, 4.04, 6.32], [3.81, 5.78, 7.13], [3.78, 1.18, 7.86], [1.93, 2.94, 8.57], [3.77, 4.73, 9.65], [-0.02, 0.13, 10.39], [4.37, 3.37, 11.68], [-0.02, 0.13, 12.98], [3.77, 4.72, 13.72], [1.92, 2.94, 14.79], [3.78, 1.17, 15.51], [3.81, 5.78, 16.23], [1.9, 4.04, 17.04], [3.8, 2.28, 18.0], [1.89, 0.53, 18.8], [1.9, 5.13, 19.5], [3.84, 3.44, 20.29], [1.86, 1.62, 21.27], [5.68, 1.62, 2.1], [7.64, 3.44, 3.07], [5.71, 5.13, 3.87], [5.7, 0.54, 4.59], [7.6, 2.29, 5.39], [5.71, 4.02, 6.35], [7.61, 5.76, 7.14], [7.61, 1.2, 7.85], [5.69, 2.86, 8.69], [7.61, 4.68, 9.63], [3.77, 0.1, 10.43], [6.82, 3.39, 11.68], [3.77, 0.1, 12.94], [7.61, 4.68, 13.74], [5.68, 2.86, 14.67], [7.6, 1.2, 15.52], [7.6, 5.76, 16.22], [5.71, 4.02, 17.01], [7.6, 2.29, 17.98], [5.69, 0.54, 18.77], [5.71, 5.13, 19.49], [7.64, 3.44, 20.29], [5.67, 1.62, 21.27], [9.48, 1.62, 2.1], [11.45, 3.44, 3.07], [9.52, 5.13, 3.87], [9.51, 0.54, 4.59], [11.41, 2.28, 5.36], [9.52, 4.03, 6.35], [11.41, 5.78, 7.14], [11.43, 1.15, 7.81], [9.54, 2.86, 8.68], [11.41, 4.65, 9.6], [7.51, 0.06, 10.41], [8.98, 1.9, 11.68], [11.01, 3.24, 11.68], [7.5, 0.06, 12.95], [11.41, 4.65, 13.77], [9.54, 2.86, 14.68], [11.43, 1.15, 15.56], [11.41, 5.78, 16.22], [9.52, 4.03, 17.01], [11.41, 2.28, 18.0], [9.51, 0.54, 18.78], [9.51, 5.13, 19.49], [11.45, 3.44, 20.29], [9.47, 1.62, 21.27], [1.88, 1.91, 11.68]], "top_of_the_easiest_route_A": [[1.74, 0.5, 0.0], [1.96, 3.96, 1.94], [1.96, 3.96, 21.42], [5.55, 0.5, 0.0], [5.77, 3.96, 1.94], [5.77, 3.96, 21.42], [9.36, 0.5, 0.0], [9.58, 3.96, 1.94], [9.58, 3.96, 21.42], [1.29, 2.95, 0.0], [3.23, 4.45, 0.0], [5.58, 6.23, 1.33], [5.58, 6.23, 22.03], [5.1, 2.95, 0.0], [7.04, 4.45, 0.0], [9.38, 6.23, 1.33], [9.38, 6.23, 22.03], [8.91, 2.95, 0.0], [10.85, 4.45, 0.0], [13.19, 6.23, 1.33], [13.19, 6.23, 22.03], [3.76, 1.08, 3.35], [3.78, 4.6, 5.14], [1.84, 1.72, 6.55], [1.87, 5.24, 8.3], [3.54, 2.36, 9.92], [3.79, 5.94, 11.69], [3.98, 2.27, 13.46], [1.97, 5.17, 15.03], [1.98, 1.7, 16.74], [3.85, 4.59, 18.21], [3.81, 1.08, 20.01], [7.55, 1.09, 3.38], [7.57, 4.59, 5.15], [5.58, 1.72, 6.62], [5.66, 5.22, 8.32], [7.35, 2.36, 9.78], [7.69, 5.65, 11.71], [7.63, 2.32, 13.71], [5.76, 5.21, 15.02], [5.74, 1.69, 16.81], [7.66, 4.58, 18.2], [7.63, 1.08, 19.99], [11.37, 1.09, 3.37], [11.38, 4.6, 5.15], [9.42, 1.74, 6.59], [9.46, 5.2, 8.36], [11.34, 2.3, 9.74], [11.55, 5.82, 11.67], [11.62, 2.24, 13.48], [9.6, 5.18, 14.99], [9.6, 1.7, 16.78], [11.47, 4.58, 18.21], [11.44, 1.08, 19.99], [1.83, 1.62, 2.1], [3.83, 3.43, 3.07], [1.86, 5.13, 3.87], [1.86, 0.53, 4.58], [3.73, 2.29, 5.36], [1.86, 4.04, 6.32], [3.76, 5.78, 7.12], [3.68, 1.19, 7.94], [1.77, 2.91, 8.62], [3.78, 4.71, 9.63], [0.02, 0.04, 10.37], [2.13, 1.6, 12.13], [0.05, -0.02, 12.95], [3.88, 4.63, 13.68], [2.04, 2.86, 14.65], [3.9, 1.15, 15.47], [3.86, 5.75, 16.22], [1.95, 4.0, 17.03], [3.84, 2.27, 17.99], [1.93, 0.52, 18.75], [1.93, 5.12, 19.49], [3.84, 3.43, 20.3], [1.88, 1.62, 21.27], [5.65, 1.62, 2.1], [7.63, 3.44, 3.08], [5.68, 5.13, 3.87], [5.64, 0.55, 4.62], [7.51, 2.29, 5.41], [5.66, 4.03, 6.35], [7.57, 5.77, 7.13], [7.5, 1.19, 7.85], [5.47, 2.91, 8.73], [7.56, 4.66, 9.6], [3.84, 0.03, 10.38], [5.97, 1.82, 12.04], [8.09, 3.26, 11.7], [3.93, -0.03, 12.95], [7.67, 4.62, 13.8], [5.74, 2.89, 14.74], [7.67, 1.12, 15.58], [7.69, 5.75, 16.21], [5.75, 4.01, 17.03], [7.67, 2.27, 17.98], [5.73, 0.52, 18.78], [5.74, 5.12, 19.49], [7.66, 3.43, 20.29], [5.69, 1.62, 21.26], [9.45, 1.62, 2.1], [11.44, 3.44, 3.08], [9.48, 5.12, 3.87], [9.46, 0.55, 4.6], [11.35, 2.29, 5.39], [9.48, 4.03, 6.35], [11.36, 5.76, 7.16], [11.36, 1.17, 7.81], [9.4, 2.86, 8.72], [11.4, 4.62, 9.66], [7.64, 0.15, 10.33], [10.15, 1.97, 11.69], [7.68, 0.11, 13.04], [11.53, 4.58, 13.66], [9.66, 2.84, 14.64], [11.5, 1.16, 15.49], [11.49, 5.73, 16.21], [9.58, 4.01, 17.0], [11.49, 2.27, 17.97], [9.55, 0.52, 18.76], [9.55, 5.12, 19.49], [11.46, 3.43, 20.29], [9.5, 1.62, 21.26], [2.22, 3.91, 11.5]]}, "run_times": ["search for forms and paths on the learned potential PET-MAD (125 atoms): 3,910 s on 16 vCPUs (Intel Xeon).", "r²SCAN relaxations of forms, paths and saddles in the DFT code, 17 runs (125 atoms): 11 to 159 s each on one H100.", "force constants on the learned potential PET-MAD, from which DFT's optimiser starts, 13 runs (125 atoms): 36 to 259 s each on 8 vCPUs (AMD EPYC, Intel Xeon).", "search for forms and paths on the learned potential PET-MAD, 16 runs (95 to 125 atoms): 2 to 1,189 s each on 8 vCPUs (AMD EPYC, Intel Xeon).", "r²SCAN single point, with a search for lower electronic states, in the DFT code, 7 runs (125 atoms): 30 to 42 s each on one H100.", "PBEsol stresses of the perfect crystal, for its lattice, in the DFT code (3 atoms): 6 s on 16 vCPUs (AMD EPYC).", "PBEsol single point, with a search for lower electronic states, in the DFT code, 8 runs (95 to 126 atoms): 199 to 436 s each on 8 vCPUs (AMD EPYC, AMD EPYC 9755).", "RPBE stresses of the perfect crystal, for its lattice, in the DFT code (3 atoms): 6 s on 16 vCPUs (AMD EPYC).", "RPBE single point, with a search for lower electronic states, in the DFT code, 8 runs (95 to 126 atoms): 197 to 366 s each on 8 vCPUs (AMD EPYC, AMD EPYC 9755).", "r²SCAN single point, with a search for lower electronic states, in the DFT code (126 atoms): 26 s on one H200.", "r²SCAN relaxations of forms, paths and saddles in the DFT code, 5 runs (95 atoms): 210 to 301 s each on 8 vCPUs (AMD EPYC 9755).", "r²SCAN single point, with a search for lower electronic states, in the DFT code, 7 runs (95 to 96 atoms): 488 to 691 s each on 8 vCPUs (AMD EPYC, AMD EPYC 9755)."]}